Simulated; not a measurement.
{"formula": "Hf2CuN", "space_group": "Cmcm", "property": "relaxed structure and formation energy", "method": {"name": "r²SCAN", "program": "dft", "known_error": "On compounds other than oxides and halides in our tests, it missed measured formation enthalpies by 0.06 eV per atom and volumes by 1.6% on average. Its competing phases and elements may have used any of our builds. Put on one zero, their energies agreed within 0.13 meV per atom in nine of ten, but about one magnetic run in fifty ended in another state."}, "notes": ["A learned potential took the relaxation's first steps, and DFT finished it. No distortion of lower symmetry was looked for, except any that an order of spins or orbitals brings, so the crystal may be unstable against one.", "The values with spin–orbit coupling rest on a further run, with no atom moved. All the others leave it out.", "The hull is built from a list of measured and predicted phases of these elements, in the same method. Most of those were relaxed by a learned potential and then loosely by DFT, which in a few left the potential's cell as it was.", "In our tests the cohesive energies of 22 transition metals missed by 0.4 eV per atom on average, and a compound carries its elements' errors in proportion.", "The states at the Fermi level are averaged over about 0.1 eV.", "A label such as Hf1 counts that element's sites, in the structure's order.", "The formation energy is relative to hcp Hf, fcc Cu and N₂ molecules.", "Our list of phases has no other structure of this formula, so none was compared."], "structure": {"cell": {"a": 3.196, "b": 16.365, "c": 4.397}, "sites": [["Hf", "4c", 0, 0.0995, 0.25], ["Hf", "4c", 0, 0.292, 0.25], ["Cu", "4c", 0, 0.46, 0.25], ["N", "4c", 0, 0.6962, 0.25]], "relaxed_in": "r²SCAN", "before_relaxation": {"source": "a calculated one from the Alexandria database", "space_group": "Cmcm", "cell": {"a": 3.204, "b": 16.452, "c": 4.423}, "sites": [["Hf", "4c", 0, 0.1004, 0.25], ["Hf", "4c", 0, 0.2915, 0.25], ["Cu", "4c", 0, 0.4595, 0.25], ["N", "4c", 0, 0.6961, 0.25]]}}, "values": {"formation_energy_eV_per_atom": -1.046, "energy_above_hull_meV_per_atom": 44, "cohesive_energy_eV_per_atom": 6.4, "band_gap_eV": 0.0, "states_at_fermi_level_per_eV_per_atom": 0.35, "unenhanced_sommerfeld_coefficient_mJ_per_K2_per_mol_of_atoms": 0.82, "density_g_per_cm3": 12.55, "volume_Å3_per_atom": 14.37, "magnetic_order": "none", "formation_energy_with_spin_orbit_eV_per_atom": -1.045, "band_gap_with_spin_orbit_eV": 0.0, "states_at_fermi_level_with_spin_orbit_per_eV_per_atom": 0.35, "dimensions_of_bonding": 3, "is_polar": false, "nearest_neighbours_Å": {"Hf–N": 2.21, "Cu–Cu": 2.56}, "neighbours": {"Hf1": "2 N at 2.25 Å (91° apart), 6 Cu (2 at 2.79 and 4 at 2.89 Å) and 7 Hf (1 at 3.15, 2 at 3.20 and 4 at 3.25 Å)", "Hf2": "4 N (2 at 2.21 and 2 at 2.24 Å), 1 Cu at 2.75 Å and 11 Hf at 3.05 to 3.25 Å", "Cu": "4 Cu (2 at 2.56 and 2 at 3.20 Å) and 7 Hf (1 at 2.75, 2 at 2.79 and 4 at 2.89 Å)", "N": "6 Hf (2 at 2.21, 2 at 2.24 and 2 at 2.25 Å) [NHf₆ octahedron, angles 86 to 94°]"}, "lowest_mixture_of_other_formulas": [{"formula": "Hf4CuN2", "space_group": "Cmcm", "share_of_atoms": 0.729, "formation_energy_eV_per_atom": -1.232, "structure_is_from": "Alexandria"}, {"formula": "Hf2Cu7", "space_group": "C2/m", "share_of_atoms": 0.188, "formation_energy_eV_per_atom": -0.168, "structure_is_by_analogy": true}, {"formula": "HfN", "space_group": "P6_3/mmc", "share_of_atoms": 0.083, "formation_energy_eV_per_atom": -1.918, "structure_is_from": "OQMD"}], "energy_above_that_mixture_meV_per_atom": 44}, "notes_on_the_results": {"notes": ["Through its 2 N, Hf1 shares an edge with 1 Hf, and corners with 8 Hf (Hf–N–Hf 91 to 180°). Through its 4 N, Hf2 shares edges with 5 Hf, and corners with 10 Hf (Hf–N–Hf 91 to 180°). That count leaves out Cu.", "The HfN in the mixture lies 39 meV per atom below a measured form, which is in space group Fm-3m (COD 1539063).", "The relaxed crystal is itself among the listed phases, one from Alexandria.", "No lower state came from starting with parallel spins."]}, "run_times": {"relaxation_and_ground_state": ["The learned potential PET-MAD, first guess at the structure, which DFT may not use (8 atoms): 15 s on 4 vCPUs (AMD EPYC).", "r²SCAN single point, 5 runs (8 atoms): from 11 s (336 k-points, light settings) to 29 s (972 k-points) on 4 vCPUs (AMD EPYC), summing to 91 s.", "r²SCAN relaxation, 2 runs (8 atoms): 12 s (336 k-points, 6 steps) and 18 s (972 k-points, 4 steps) on 16 vCPUs (AMD EPYC).", "r²SCAN single point with band energies (8 atoms, 400 k-points, bands at 319 k-points): 14 s on 16 vCPUs (AMD EPYC).", "r²SCAN single point with density of states (8 atoms, 189 k-points, 1,512-point k-mesh for the density of states): 14 s on 16 vCPUs (AMD EPYC).", "r²SCAN+SOC single point with density of states (8 atoms, 189 k-points, 1,512-point k-mesh for the density of states): 34 s on 16 vCPUs (AMD EPYC).", "Together these used 32 vCPU-minutes."]}}